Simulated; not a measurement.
{"formula": "SrYbZn2O2S2", "space_group": "P3m1", "property": "orbital make-up of the electronic states", "method": {"name": "r²SCAN, with Löwdin's projections of the states", "program": "our DFT code", "known_error": "In our tests on 61 crystals, our DFT code and VASP agreed within 0.05 eV on a centre and 1 point on a share nine times in ten, but another choice of orbitals often changes a share by 10 to 60% of itself, and typically moves a centre by 0.1 eV, or by 0.3 for an early metal's d and 0.7 for a metal's p."}, "notes": ["Our DFT code projects the states on free atoms' orbitals, made orthogonal by Löwdin's method, and our own script averages over energy, so counts and shares are approximate.", "A shell's centre is the mean energy of the middle 80% of its filled states, over all its element's atoms, and its marks are the means around their 10% and 90% points. Its count includes its share of the bonds, so a formally empty shell has one too.", "What a shell has below the lowest energy that is counted, as in the 2s bands of N, O and F, is left out, so its count can be short.", "In our tests against measurement (in arXiv:1505.05245 and arXiv:2007.11150), r²SCAN put the d states of Zn and Cd 1.6 to 3.2 eV too high.", "Energies are from the Fermi level, and states are counted down to −12 eV, or −17 for Zn 3d. A shell may have gaps between its marks, so its centre is a mean and needn't be a level. Weight in a distant band can pull a mark far out, and the centre too.", "Densities of states are of both spins, and are converged to about 5%, except beside narrow peaks and in dips. Those at the Fermi level are averaged over about 0.1 eV, so beside a steep edge they take in its tail.", "The rest of the states lies in shells that aren't named, such as most elements' outer s, or in no orbital, as between the atoms. Most metals' empty p shells aren't projected on, so their neighbours' counts and shares take in part of that weight.", "The empty d shell of Sr is projected on for the shares, and not for the counts.", "The d shells of Sr and Yb are wide enough to take in part of the neighbours' states, so their weight in the filled states and at the Fermi level can be too high.", "These states are calculated without spin–orbit coupling, which would split Yb 4f.", "The remaining notes are on the crystal's structure and ground state.", "r²SCAN binds trivalent Yb too weakly, by about 0.6 eV for each Yb atom beyond its usual error, and divalent YbCl₂ by 0.4, in our tests against measurement."], "caution": "The crystal's structure or ground state is in some doubt; see the notes after the results.", "structure": {"cell": {"a": 3.829, "c": 11.428}, "sites": [["Sr", "1a", 0, 0, 0], ["Yb", "1b", "1/3", "2/3", 0.5029], ["Zn", "1c", "2/3", "1/3", 0.2779], ["Zn", "1c", "2/3", "1/3", 0.7611], ["O", "1c", "2/3", "1/3", 0.4446], ["O", "1c", "2/3", "1/3", 0.9267], ["S", "1a", 0, 0, 0.6828], ["S", "1b", "1/3", "2/3", 0.2018]], "relaxed_in": "r²SCAN", "starting_structure": "a calculated one from the Open Quantum Materials Database"}, "values": {"filled_shells": {"Yb 5d": {"electrons_per_atom": 1.0, "centre_eV": -5.96, "lower_mark_eV": -8.3, "upper_mark_eV": -3.3}, "Yb 4f": {"electrons_per_atom": 13.8, "centre_eV": -0.12, "lower_mark_eV": -0.2, "upper_mark_eV": 0.0}, "Zn 3d": {"electrons_per_atom": 9.9, "centre_eV": -9.09, "lower_mark_eV": -9.4, "upper_mark_eV": -7.8}, "O 2p": {"electrons_per_atom": 5.2, "centre_eV": -5.22, "lower_mark_eV": -7.4, "upper_mark_eV": -4.2}, "S 3p": {"electrons_per_atom": 5.1, "centre_eV": -5.68, "lower_mark_eV": -8.5, "upper_mark_eV": -4.1}}, "states_at_the_fermi_level_per_eV_per_atom": null, "mean_states_per_eV_per_atom_in_ranges_from_the_fermi_level": {"−1.5 to 0 eV": 1.17, "−0.3 to 0 eV": 5.83, "0 to 0.3 eV": 0.035, "0 to 1.5 eV": 0.2}, "shares_at_the_fermi_level_percent": {"Yb 4f": 98, "O 2p": 1, "the rest": 1}, "states_at_the_fermi_level_per_eV_per_atom_of_its_element": null}, "ground_state": {"method": "r²SCAN", "program": "our DFT code", "energy_above_hull_meV_per_atom": 104, "magnetic_order": "none"}, "notes_on_the_results": {"notes": ["No value is given for the states at the Fermi level, since the states vary too steeply with energy there for an average to describe them.", "Within 1.5 eV of the Fermi level the density of states, per eV and atom and averaged over about 0.1 eV, is highest (7.73) at −0.10 eV. It stays above half of that from −0.23 to −0.03 eV. Unaveraged, it is under 0.002, as in a gap or a very light band, from about −3.62 to −0.42 eV.", "The remaining notes are on the crystal's structure and ground state.", "r²SCAN puts ytterbium's filled 4f states too high, which often closes a gap. In that functional the crystal's electrons nearly fill whole bands, so the real one may well be a semiconductor."]}, "run_times": {"this_property": ["Our DFT code, r²SCAN single point with density of states, 2 runs (8 atoms, 363 k-points, 2,400-point k-mesh for the density of states): 26 to 43 s each on 16 vCPUs (Intel Xeon).", "Of these, the runs added for the analysis of the shells (methods run: r²SCAN) used 6.9 vCPU-minutes.", "Of these, the runs added for the analysis of the Fermi level (methods run: r²SCAN) used 11 vCPU-minutes.", "A calculation may also rest on runs that weren't added for it."]}}